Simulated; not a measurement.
{"title": "On amorphous SiO₂ with 4.1 F per nm², one Si atom takes 1 Br in exchange for the surface's halide", "sort": "ligand exchange", "process": "A model of a step in thermal atomic layer etching. Materials and reagents are varied systematically, so this pair needn't be a known or workable etch.", "surface": "amorphous SiO₂ with 4.1 F per nm². The reacting atom is one of the top Si atoms, chosen for its bonds to F. It starts with 3 O and 1 F as neighbours, of which 1 F is terminal.", "notation": "Each energy is that of its equation's right side less the left, so it's negative where energy is released. What isn't in square brackets is a gas.", "series": [{"series": "On fluorides and fluorinated surfaces, a metal atom takes 1 Br in exchange for the surface's halide", "what_changes": "the surface", "here": "amorphous SiO₂ with 4.1 F per nm²"}, {"series": "On amorphous SiO₂ with 4.1 F per nm², one Si atom takes 1 of an anionic ligand in exchange for the surface's halide", "what_changes": "the ligand", "here": "Br"}], "method": {"slab": "The slab was cut from a glass that the learned potential PET-MAD-S 1.6 quenched from the melt, and that r²SCAN+rVV10 relaxed to zero stress. Its lower part is held, and the cut bonds there are capped with H or OH. That potential chose which silanols to condense, and annealed the top, and r²SCAN+rVV10 then chose among several forms. F took the place of every silanol's OH, and one Si bears two. A search with that potential then led to a lower form of its top, which DFT confirmed and relaxed. For this record DFT relaxed all but the 43 held atoms of the slab's 95 (Si₂₉H₆O₅₄F₆), in a periodic cell of 12.05 by 12.04 Å at 91° (1.45 nm²) that is 30 Å high.", "dft": "Plane-wave PAW DFT in our DFT code, with a cutoff of 570 eV (around which the plane waves fade out), the Γ point alone, Gaussian smearing of 0.02 eV and a dipole correction. Each gas is one molecule in a box, at the same cutoff. Structures were converged on r²SCAN+rVV10's own forces, to 0.03 eV/Å unless a doubt says otherwise, by our optimiser, in which a learned potential only chooses the next point. Each energy is then a single point with a search for lower electronic states, magnetic ones included. The values in HSE06-D3(BJ), rev-vdW-DF2, RPBE and ωB97M-V are such single points on r²SCAN+rVV10's structures, and not those methods' own minima or saddles. RPBE has no dispersion term, so can put a state that dispersion binds, as it does a large adsorbed molecule, far too high.", "search": "Each changed surface was searched with the potential PET-MAD-S 1.6, learned from r²SCAN without spin, with D3(BJ) added, in 144 relaxations from random starts, short hot dynamics, ligands placed anew and hops of anions. Only forms in which every ligand is whole and bonded to the reacting atom, and no other metal atom has moved by over 1.6 Å, were counted. Molecules' shapes and spins were searched with the learned potential OrbMol-v2. DFT relaxed the lowest one or few of each, and its own lowest is given. A lower form may exist."}, "known_errors": ["This sort missed our check against the temperatures at which chlorosilanes and TiCl₄ begin to etch fluoride powders, which tests only an order. Over 17 cases, the energy of an atom's whole removal from one flat face in r²SCAN+rVV10 put 28 of 38 like pairs (74%) in the measured order, where the mark was 75% and chance gives 50%. Those cases rest on seven slabs, and no other ligand or sort of surface was tested.", "A search with twice the effort and another seed led DFT to a form of one of the changed surfaces over 0.1 eV lower in 11 of 46 repeated cases (by up to 1.33 eV). Those repeats were made without any deeper search. On halides, slabs with 1.5 to 2.1 times the atoms changed 12 cases' energies by 0.076 eV on average (2.1% of their mean size), and by at most 0.22. VASP, on the same structures and where it found the same total moments, changed 26 cases' energies by 0.035 eV on average (1.3% of their mean size), and by at most 0.18. A finer k-mesh changed 24 cases' energies by 0.007 eV on average (0.2% of their mean size), and by at most 0.08.", "With two or more ligands on the atom, one search alone can miss a far lower form. ", "Molecules and crystals passed our check of the changes between like cases, against measured or tabulated enthalpies, which include the vibrations that these energies lack. r²SCAN+rVV10's mean errors, with their shares of the enthalpies' mean size, were 0.17 eV (5%) for 19 sublimations of halides, 0.10 eV (9%) for 13 gaseous dimers and adducts, 0.31 eV (33%) for 9 gas reactions that each exchange two to four F for Cl (half of it from InF₃ alone) and 0.33 eV (35%) for 4 reactions that form gaseous acetylacetonates. In the first two groups its values mostly lie above the enthalpies. On r²SCAN+rVV10's structures the four shares were 4, 8, 50 and 52% in HSE06-D3(BJ); 11, 10, 39 and 46% in rev-vdW-DF2; 43, 42, 41 and 53% in RPBE; 4, 5, 35 and 24% in ωB97M-V.", "Energies are electronic ones, extrapolated to no smearing, with no zero-point, thermal or entropy terms and no spin–orbit coupling. They hold for this slab and coverage, and the slab's size wasn't varied for this case.", "These are differences between minima. No barrier was calculated, nor any decomposition of the ligands, and each gas is the one written molecule, though some would condense or form larger ones."], "values": [{"quantity": "energy to take up the last ligand from its acid", "definition": "[the starting surface] + HBr → [the surface with 1 Br on its Si atom and 1 F fewer] + HF", "eV": {"r²SCAN+rVV10": 0.66, "HSE06-D3(BJ)": 0.52, "rev-vdW-DF2": 0.6, "RPBE": 0.6, "ωB97M-V": 0.62}, "agreement": "The 4 methods with dispersion agree on the sign, and span 0.14 eV, or 21% of r²SCAN+rVV10's value. RPBE, without dispersion, has the same sign as r²SCAN+rVV10."}], "states": {"about": "All of these are r²SCAN+rVV10's, unless a key names another method. An atom's number is its place in the cell, and a bonded neighbour is any atom within about 1.3 times the sum of the covalent radii. A slab's gap and edges are those of the whole thin slab at its k-points, surface states and underside included, so they aren't the material's own. The dipole is the whole cell's, and is positive where its positive end is on top. Numbers differ from state to state. Positions are those of the reacting atom, its ligands and their bonded neighbours, or of the atoms around a vacancy, with the vacuum along +z.", "each": [{"state": "the starting surface", "formula": "Si₂₉H₆O₅₄F₆", "bonded_neighbours_Å": {"Si75": "F90 1.56, O89 1.61, O80 1.61, O73 1.61"}, "bonds_that_tie_it_to_the_surface_Å": {"Si75": [1.61, 1.61, 1.61]}, "bader_charges_e": {"Si75": 3.37}, "gap_eV": {"r²SCAN+rVV10": 6.57, "HSE06-D3(BJ)": 7.71}, "band_edges_from_the_vacuum_eV": {"r²SCAN+rVV10": {"highest_filled": -9.01, "lowest_empty": -2.44}, "HSE06-D3(BJ)": {"highest_filled": -9.99, "lowest_empty": -2.28}}, "dipole_e_Å": -1.03, "positions_Å": "O73 2.73 8.65 15.10; Si75 1.74 7.45 15.52; O80 0.31 8.04 15.96; O89 1.54 6.39 14.32; F90 2.35 6.68 16.74"}, {"state": "the surface with 1 Br on its Si atom and 1 F fewer", "formula": "Si₂₉H₆O₅₄BrF₅", "other_starts_relaxed_by_dft_lie_higher_by_eV": [0.15], "bonded_neighbours_Å": {"Si75": "O89 1.61, O80 1.62, O73 1.62, Br95 2.17"}, "bonds_that_tie_it_to_the_surface_Å": {"Si75": [1.61, 1.62, 1.62]}, "ligands'_bonds_to_metal_atoms_Å": ["Br: Br95–Si75 2.17"], "rise_from_its_starting_place_Å": 0.02, "bader_charges_e": {"Si75": 3.25, "Br95": -0.72}, "gap_eV": {"r²SCAN+rVV10": 5.93, "HSE06-D3(BJ)": 6.71}, "band_edges_from_the_vacuum_eV": {"r²SCAN+rVV10": {"highest_filled": -8.27, "lowest_empty": -2.34}, "HSE06-D3(BJ)": {"highest_filled": -8.88, "lowest_empty": -2.17}}, "dipole_e_Å": -0.95, "positions_Å": "O73 2.71 8.65 15.09; Si75 1.74 7.44 15.54; O80 0.30 8.04 15.96; O89 1.52 6.40 14.32; Br95 2.60 6.39 17.24"}, {"state": "HBr", "formula": "HBr", "bonded_neighbours_Å": {"H1": "Br2 1.42"}, "bader_charges_e": {"H1": 0.13, "Br2": -0.13}}, {"state": "HF", "formula": "HF", "bonded_neighbours_Å": {"H1": "F2 0.92"}, "bader_charges_e": {"H1": 0.72, "F2": -0.72}}]}, "notes_on_the_results": {"doubts": ["This is one patch of 1.5 nm² of one glass, whose sites differ from each other and from other patches'. It has strained small rings, and hollows about 5 Å deep. Its highest filled level lies at its back."]}, "run_times": ["r²SCAN+rVV10 relaxation in our DFT code, with the learned potential PET-MAD choosing the steps, 3 runs (95 atoms): 63 to 270 s each on 16 vCPUs (AMD EPYC, Intel Xeon).", "r²SCAN+rVV10 single point in our DFT code, with a search for lower electronic states, 3 runs (95 atoms): 70 to 291 s each on 16 vCPUs (AMD EPYC, Intel Xeon).", "search for low forms with the learned potential PET-MAD and D3(BJ) (95 atoms): 1,402 s on 32 vCPUs (Intel Xeon).", "rev-vdW-DF2 single point in our DFT code, with a search for lower electronic states, 2 runs (95 atoms): 52 to 63 s each on 16 vCPUs (AMD EPYC, Intel Xeon).", "RPBE single point in our DFT code, with a search for lower electronic states, 2 runs (95 atoms): 36 to 70 s each on 16 vCPUs (AMD EPYC, Intel Xeon).", "HSE06-D3(BJ) single point in our DFT code, with a search for lower electronic states (95 atoms): 13 s on one H200.", "ωB97M-V single point in our DFT code, with a search for lower electronic states (95 atoms): 22 s on one H200.", "search for low forms with the learned potential PET-MAD and D3(BJ) (95 atoms): 1,011 s on 16 vCPUs (AMD EPYC).", "HSE06-D3(BJ) single point in our DFT code, with a search for lower electronic states (95 atoms): 794 s on 16 vCPUs (AMD EPYC).", "ωB97M-V single point in our DFT code, with a search for lower electronic states (95 atoms): 1,610 s on 16 vCPUs (Intel Xeon).", "search for a molecule's low forms with the learned potential OrbMol-v2, 2 runs (2 atoms): 9 to 16 s each on 8 vCPUs (AMD EPYC).", "r²SCAN+rVV10 relaxation of a molecule in our DFT code, with the learned potential OrbMol-v2 choosing the steps, 2 runs (2 atoms): 12 to 13 s each on 16 vCPUs (AMD EPYC).", "r²SCAN+rVV10 single point of a molecule in our DFT code, with a search for lower electronic states, 2 runs (2 atoms): 32 to 36 s each on 8 vCPUs (AMD EPYC).", "rev-vdW-DF2 single point of a molecule in our DFT code, with a search for lower electronic states, 2 runs (2 atoms): 18 to 19 s each on 8 vCPUs (AMD EPYC).", "RPBE single point of a molecule in our DFT code, with a search for lower electronic states, 2 runs (2 atoms): 9 s each on 8 vCPUs (AMD EPYC).", "HSE06-D3(BJ) single point of a molecule in our DFT code, with a search for lower electronic states, 2 runs (2 atoms): 19 to 21 s each on 8 vCPUs (AMD EPYC).", "ωB97M-V single point of a molecule in our DFT code, with a search for lower electronic states, 2 runs (2 atoms): 59 to 66 s each on 8 vCPUs (AMD EPYC)."]}